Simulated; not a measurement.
{"formula": "Y5Ir4Ag", "space_group": "P4/mmm", "property": "Mössbauer parameters", "of": {"nucleus": "193Ir"}, "method": {"name": "r²SCAN", "program": "dft", "known_error": "These runs use the DFT code's usual PAW data, as the ground state did."}, "notes": ["The hyperfine field rests on the calculated magnetic order, leaves out its orbital and dipolar parts, which can be as large, and isn't given as a value. It has hardly been tested at this nucleus, and may be several times off.", "Spin–orbit coupling is left out, which can move the gradients at and beside Ir. In our tests it moved some heavy elements' by next to nothing, and Bi's in Bi₂Se₃ by over half.", "The gradients are those of the magnetic state, whose order, uneven filling of the orbitals or slight distortion can give a site a gradient or an asymmetry that the structure's symmetry forbids."], "caution": "Some of these results are doubtful; see the notes after them.", "values": {"sites": {"Ir1": {"isomer_shift_mm_per_s": 1.45, "quadrupole_splitting_mm_per_s": -0.16, "Vzz_1e21_V_per_m2": -1.03, "asymmetry": 0, "Vzz_axis": "along c", "contact_hyperfine_field_T": null}, "Ir2": {"isomer_shift_mm_per_s": 1.57, "quadrupole_splitting_mm_per_s": -0.17, "Vzz_1e21_V_per_m2": -1.07, "asymmetry": 0, "Vzz_axis": "along c", "contact_hyperfine_field_T": null}}, "mean_isomer_shift_mm_per_s": 1.51}, "structure": {"cell": {"a": 3.415, "c": 17.773}, "sites": [["Y", "1a", 0, 0, 0], ["Y", "2g", 0, 0, 0.1927], ["Y", "2g", 0, 0, 0.3853], ["Ir", "2h", 0.5, 0.5, 0.097], ["Ir", "2h", 0.5, 0.5, 0.2926], ["Ag", "1d", 0.5, 0.5, 0.5]], "relaxed_in": "r²SCAN", "starting_structure": "a calculated one from the Alexandria database"}, "ground_state": {"method": "r²SCAN", "program": "dft", "energy_above_hull_meV_per_atom": 6, "magnetic_order": "antiferromagnetic", "kind_of_order_is_decided_in_this_method": false}, "notes_on_the_results": {"notes": ["The parameters are for atoms at rest. Velocities are for the γ ray of 73 keV. The splitting has the sign of eQVzz, for the ground level's tabulated quadrupole moment Q of +751 mb (Stone, IAEA, INDC(NDS)-0833, 2021). A site's number counts its element's sites in the structure's order.", "At Ir1, a coarser mesh of k-points changes the quadrupole splitting by 0.03 mm/s.", "At Ir1 the calculation gives a contact hyperfine field of size 61.1 T.", "At Ir2 the calculation gives a contact hyperfine field of size 67.1 T.", "By Löwdin's projections in the DFT code, Ir1's d orbitals hold 8.14 electrons, and dxy + dx²−y² − (dxz + dyz)/2 − dz² is −0.02, with z along the axis of Vzz; Ir2's d orbitals hold 8.13 electrons, and dxy + dx²−y² − (dxz + dyz)/2 − dz² is −0.04, with z along the axis of Vzz. These counts move charge from anions to cations, so they compare only between sites with like neighbours, and to about 0.03 electron. A positive imbalance makes Vzz more positive, but uneven p orbitals, which aren't counted, often outweigh it.", "The isomer shift is against Ir metal, from the density at the nucleus by a straight line that is fitted to the measured shifts of 7 sites. So few sites make the known error itself unsure, and five of them are complex ions, which we calculated in salts of our own choice.", "The remaining notes are on the crystal's structure and ground state.", "The magnetic order is undecided, since the lowest states are too close to rank with confidence. DFT often gives a metal weak moments that the real one lacks, so this one's may not be real."]}, "run_times": {"this_property": ["r²SCAN single point with electric field gradients (10 atoms, 1,944 k-points, spin-polarised): 1.7 min on 16 vCPUs (Intel Xeon).", "r²SCAN single point with electric field gradients on a coarser k-mesh as a check, 3 runs (10 atoms, 900 k-points, spin-polarised): 3.2 to 6.4 min each on 4 vCPUs (Intel Xeon), summing to 16 min.", "r²SCAN search for the lowest filling of the orbitals with electric field gradients on a coarser k-mesh as a check (10 atoms, 900 k-points, spin-polarised): 10 min on 4 vCPUs (Intel Xeon).", "r²SCAN single point (10 atoms, 400 k-points, spin-polarised): 3.5 min on 4 vCPUs (AMD EPYC).", "Together these used 2.4 vCPU-hours."]}}